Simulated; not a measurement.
{"formula": "LiHgUCl6", "space_group": "P312", "property": "magnetic ground state among collinear orders", "method": {"name": "r²SCAN+rVV10", "program": "dft", "known_error": "On compounds of Ce, Yb and the actinides in our tests, it told rightly whether a magnet has a net moment or is an antiferromagnet in 29 of 41, and gave moments to 30 of 43 that have no magnetic order. Its competing phases and elements may have used any of our builds. Put on one zero, their energies agreed within 0.13 meV per atom in nine of ten, but about one magnetic run in fifty ended in another state."}, "notes": ["The moments are spins alone, and a site's is that within a sphere whose radius is about 0.4 of its atom's shortest bond.", "The values with spin–orbit coupling rest on a further run, with no atom moved and the spins started along c. All the others leave it out. A small change in an actinide's spin doesn't show that the coupling matters little.", "A partly filled 5f shell has several states in r²SCAN, and a calculation can end in one that is up to 0.1 eV per atom above the lowest, with another gap and another ranking of the magnetic orders. In our tests against measurement, r²SCAN bound uranium's fluorides and chlorides too strongly, by 0.06 to 0.24 eV per atom, and most at its highest valences.", "The moments on uranium are the spins alone, without the orbital moment, which opposes the spin and is usually as large or larger. The real moments on uranium, and their order, may be quite different, or they may vanish.", "r²SCAN puts the filled 5f levels of uranium too high and the empty ones too low, so the real gap may be much wider than r²SCAN's, as it was by 1.5 to 2 eV in our tests of three dioxides.", "With spin–orbit coupling a gap in r²SCAN+rVV10 is usually too narrow, so it needn't be nearer the real one than the gap without."], "caution": "Some of these results are doubtful; see the notes after them.", "structure": {"cell": {"a": 6.433, "c": 8.201}, "sites": [["Li", "1a", 0, 0, 0], ["Hg", "1d", "1/3", "2/3", 0.5], ["U", "1e", "2/3", "1/3", 0], ["Cl", "6l", 0.3362, 0.0183, 0.1769]], "relaxed_in": "r²SCAN+rVV10", "starting_structure": "a calculated one from the Alexandria database"}, "values": {"magnetic_order": "antiferromagnetic", "kind_of_order_is_decided_in_this_method": true, "net_moment_μB_per_formula_unit": 0.0, "site_moments_μB": {"U": [1.13, -1.13], "Cl": [0.04, -0.04]}, "with_spin_orbit": {"sizes_of_spin_moments_μB": {"U": 1.03}}, "without_it_on_the_same_k_points": {"sizes_of_spin_moments_μB": {"U": 1.13}}, "list_of_orders": [{"order": "the ground state's order (spins opposed in none of the U–U pairs at 6.43 Å and all at 8.20 Å)", "energy_meV_per_magnetic_atom": -0.9}, {"order": "spins opposed in 2/3 of the U–U pairs at 6.43 Å and all at 8.20 Å", "energy_meV_per_magnetic_atom": -0.3}, {"order": "spins opposed in 2/3 of the U–U pairs at 6.43 Å and none at 8.20 Å", "energy_meV_per_magnetic_atom": -0.2}, {"order": "parallel spins", "energy_meV_per_magnetic_atom": 0}]}, "ground_state": {"method": "r²SCAN+rVV10", "program": "dft", "energy_above_hull_meV_per_atom": 124}, "notes_on_the_results": {"notes": ["By their coarse meshes of k-points, the list's energies can be several meV off.", "The lowest orders that were compared lie within 1 meV per magnetic atom of each other, so in this method the crystal would order only below about 10 K, if at all, unless other pairs of spins couple more strongly.", "The crystal's strongest bonds, judged by their lengths, formed layers before its relaxation, and now form a three-dimensional network.", "Spins are parallel out to 6.43 Å, and opposed in all of the U–U pairs at 8.20 Å and in all at 10.42 Å. The spins form alternating (001) layers, 8.2 Å apart. With its spins parallel, the net moment is 1.00 μB per formula unit, which counts the spin outside the spheres too.", "This is the lowest state found from nine collinear starts. The list's distances and energies, per U, are from rougher runs with fewer k-points, on the structure relaxed from parallel spins. With the full k-points, and relaxed only where that promised a gain, this state lies 0.9 meV per U below parallel spins. Relaxing this order promised next to no gain, so its structure is the one to which the parallel start relaxed. The list leaves out the state without moments, which lies at +670."]}}